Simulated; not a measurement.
{"formula": "PdSe2", "space_group": "C2/m", "property": "Bader charges", "method": {"name": "r²SCAN, with Bader's analysis of the density", "program": "our DFT code", "known_error": "In our tests on over 100 crystals, our DFT code's and VASP's mean charges of an element differed by 0.01 e in the median, and by about 0.3 e at most, in perchlorates, where our DFT code's match a calculation with all the electrons."}, "notes": ["Sites are numbered by element in the order of the structure's list, and are given only where an element's atoms differ by 0.05 e or more.", "A Bader charge is not an oxidation state: in a salt it's usually smaller, and in an alloy it also counts how the atoms share the space.", "Our own script averages the atoms' charges, and gives any maximum of the density on a bond between two like atoms of a non-metal or metalloid to those atoms.", "Electrons between the atoms, as in an electride, count as an atom's unless the density has a maximum there."], "caution": "The crystal's structure or ground state is in some doubt; see the notes after the results.", "structure": {"cell": {"a": 19.896, "b": 3.784, "c": 4.93, "beta": 90.29}, "sites": [["Pd", "2a", 0, 0, 0], ["Pd", "4i", 0.3365, 0, 0.4675], ["Se", "4i", 0.1261, 0, 0.8349], ["Se", "4i", 0.2102, 0, 0.2493], ["Se", "4i", 0.4625, 0, 0.6876]], "relaxed_in": "r²SCAN", "starting_structure": "a calculated one from the Open Quantum Materials Database"}, "values": {"mean_charges_e": {"Pd": 0.23, "Se": -0.12}, "charges_of_unlike_sites_e": {"Se1": -0.16, "Se2": -0.1, "Se3": -0.09}, "mean_basin_volumes_Å3": {"Pd": 16.9, "Se": 22.5}}, "ground_state": {"method": "r²SCAN", "program": "our DFT code", "energy_above_hull_meV_per_atom": 44, "magnetic_order": "none"}, "notes_on_the_results": {"notes": ["The remaining notes are on the crystal's structure and ground state.", "The crystal lies 44 meV per atom above another structure of this formula, a measured one (COD 1539273) in space group Pbca."]}, "run_times": {"this_property": ["Our DFT code, r²SCAN single point with Bader charges (9 atoms, 480 k-points): 14 s on 16 vCPUs (AMD EPYC)."]}}